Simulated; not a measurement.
{"formula": "CrB4", "space_group": "Pnnm", "property": "phonon-limited electrical resistivity", "method": {"name": "Harmonic phonons and their coupling to the electrons by linear response in r²SCAN, without spin–orbit coupling, and then the Boltzmann equation, whose result our own script scales to the converged plasma energy", "program": "dft", "known_error": "In our tests it gave 0.35 to 1.6 times the measured resistivities of 37 compounds, and typically 0.85 times."}, "notes": ["The mesh of phonons stands for a supercell 11 Å wide. The electrons' smearing of 0.4 eV, with which the phonons were calculated, can hide a weak charge-density wave. For the sums over the Fermi surface, the phonons and their coupling were interpolated onto a much denser mesh.", "The resistivity that is given without an axis is the inverse of the conductivity's mean over directions, the mean free path is a mean too, and the plasma energy a root mean square.", "In our tests on 20 superconductors, λ in r²SCAN was typically 1.5 times the value inferred from experiment."], "values": {"resistivity_300K_microohm_cm": 16, "resistivity_by_axis_300K_microohm_cm": {"a": 11, "b": 13, "c": 48}, "resistivity_rise_300K_percent_per_K": 0.58, "resistivity_77K_microohm_cm": 0.43, "resistivity_of_8nm_wire_along_best_of_three_axes_300K_microohm_cm": 40, "current_weighted_mean_free_path_300K_nm": 33, "drude_lifetime_300K_fs": 66, "electronic_thermal_conductivity_by_wiedemann_franz_300K_W_per_m_K": 47, "plasma_energy_eV": 2.2, "plasma_energy_by_axis_eV": {"a": 2.8, "b": 2.2, "c": 1.2}, "root_mean_square_fermi_speed_1e6_m_per_s": 0.43, "states_of_both_spins_at_fermi_level_per_eV_per_atom": 0.07, "electron_phonon_coupling_lambda": 0.1, "transport_electron_phonon_coupling": 0.11, "phonon_energy_below_which_half_of_the_transport_coupling_lies_meV": 55, "phonon_energy_below_which_half_of_the_resistivity_at_77K_lies_meV": 25}, "structure": {"cell": {"a": 4.705, "b": 5.445, "c": 2.846}, "sites": [["Cr", "2a", 0, 0, 0], ["B", "4g", 0.1632, 0.3684, 0], ["B", "4g", 0.2257, 0.6804, 0]], "relaxed_in": "r²SCAN", "starting_structure": "a calculated one from the Materials Project"}, "ground_state": {"method": "r²SCAN", "program": "dft", "energy_above_hull_meV_per_atom": 0, "magnetic_order": "none"}, "notes_on_the_results": {"notes": ["In μΩ cm, the resistivity is 1207 times the transport coupling, λ_tr, over the square of the plasma energy in eV, times 0.65 for how fully 300 K excites the phonons, and times 0.88 for the rest: the current favours the states that scatter least, and the bands change within kT of the Fermi level. The rise with temperature and the value at 77 K are by Ziman's formula, which at 77 K lay 10 to 80% above the full Boltzmann equation in our tests.", "The wire is a square one along a, the best of three directions at right angles, whose walls scatter every electron diffusely. Wires in other directions may differ: in our two tests on cubic metals, they gave up to 7% more in NiAl, and about twice as much in ReO₃.", "The mean free path isn't scaled to the converged plasma energy, and its convergence with the mesh for the Fermi surface wasn't checked. With an eighth of the points on the mesh for the Fermi surface, the resistivity comes out 6% higher, and changes by up to 6% along single directions, and the wire's differs by 14%. That is usually mostly the coarser mesh's own error, and no error bar. The full mesh's density of states is within 3% of the converged one. The phonons' own mesh wasn't refined. At q = (0.5, 0, 0), q = (0.5, 0, 0.5), q = (0.5, 0.5, 0) and q = (0.5, 0.5, 0.5) in the reciprocal axes of the cell that is given, where a distortion would double the primitive cell, the phonons are merely interpolated, so an instability there could be missed."]}, "run_times": {"this_property": ["r²SCAN single point, 2 runs (10 atoms): 6 s (144 k-points) and 15 s (1,232 k-points) on 4 vCPUs (AMD EPYC).", "r²SCAN relaxation (10 atoms, 540 k-points, 5 steps): 6 s on 16 vCPUs (AMD EPYC).", "r²SCAN DFPT electron–phonon coupling with its ground state, Boltzmann resistivity and Eliashberg equations (10 atoms, 648 k-points, 24-point q-mesh, 12,288-point fine k- and q-mesh): 69 min on 60 vCPUs (Intel Xeon).", "Together these used 69 vCPU-hours."]}}